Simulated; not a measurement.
{"formula": "RbAuI3", "space_group": "C2/m", "property": "an insulator's gap by GW with its levels iterated, and r²SCAN's screening held", "method": {"name": "evGW₀, starting from the crystal as relaxed in r²SCAN+rVV10", "program": "VASP 6.6.1; our DFT code", "as_run": ["evGW₀, by VASP on top of our DFT code's G₀W₀, on the structure that r²SCAN+rVV10 relaxed in our DFT code, without spin–orbit coupling or phonons. The levels in G are iterated, while the orbitals and the screening stay r²SCAN's."], "by_quantity": ["band gap, least direct gap: evGW₀"], "in_general": "The quasiparticle levels are put back into the Green's function until they reproduce themselves, while the orbitals and the screening stay r²SCAN's. That suits s and p semiconductors, and fails where r²SCAN's bands are poor. Spin–orbit coupling and phonons are left out. On nine simple solids it missed measured gaps, with phonons' effect removed, by 0.1 eV on average and 0.4 at worst. Our DFT code calculates the first step and VASP the further cycles. Our own scripts extrapolate the first step in plane waves and k-points, add the cycles' change, and interpolate onto denser bands."}, "notes": ["evGW₀, by VASP on top of our DFT code's G₀W₀, on the structure that r²SCAN+rVV10 relaxed in our DFT code, without spin–orbit coupling or phonons. The levels in G are iterated, while the orbitals and the screening stay r²SCAN's."], "values": {"band_gap_by_evGW₀_in_eV": 1.27, "least_direct_gap_by_evGW₀_in_eV": 1.33}, "structure": {"cell": {"a": 13.411, "b": 7.923, "c": 8.559, "beta": 119.11}, "sites": [["Rb", "4i", 0.2265, 0, 0.7223], ["Au", "2a", 0, 0, 0], ["Au", "2d", 0, 0.5, 0.5], ["I", "4i", 0.2221, 0, 0.1485], ["I", "8j", 0.0355, 0.2625, 0.3094]], "relaxed_in": "r²SCAN+rVV10", "starting_structure": "a measured one from the Crystallography Open Database"}, "notes_on_the_results": {"notes": ["Band gap by evGW₀: 1.27 eV, indirect, from a point near k = (0.57, 0, −0.46) to the zone-boundary point k = (0.5, 0.5, 0). The least direct gap is 1.33 eV, at a point near k = (0.01, 0.48, 0). Other k-points, in another valley or along a flat band, lie so near an edge in energy that whether the gap is direct is too close to tell. Taken at face value, the valence band is 0.05 eV lower at a point near k = (0.05, 0.42, 0) than at a point near k = (0.57, 0, −0.46), and the conduction band is about as high at a point near k = (0, 0.5, 0) as at the zone-boundary point k = (0.5, 0.5, 0). Here k is in the reciprocal axes of the conventional cell.", "Between the two edge states r²SCAN gives a gap of 0.57 eV, one step of GW from it gives 1.03 and evGW₀ gives 1.27.", "One step keeps only the share Z of the correction, 0.70 at the top and 0.71 at the bottom, and iterating the levels restores part of the rest.", "Convergence: the first step is our DFT code's, extrapolated in its k-mesh and basis, with a remainder that is fitted to higher cutoffs in small cells. What the cycles add to it is VASP's, on 4 k-points with the screening cut off at 100 eV. The numerical error is about ±0.16 eV, its largest part from the first step's extrapolations."], "on_the_method": {"caveats": ["The numerical error is about ±0.16 eV, its largest part from the first step's extrapolations."], "uncertainty_of_the_calculation": {"band gap": "0.16 eV"}}}, "run_times": {"this_calculation": ["Our DFT code, G₀W₀@r²SCAN quasiparticle energies with their ground state, 4 runs (10 atoms): from 15 s (1 k-point, 981 bands, 100 eV screening cutoff) to 64 s (2×2×2 k-mesh, 981 bands, 100 eV screening cutoff) on 4 vCPUs (Intel Xeon), summing to 2.7 min.", "Our DFT code, G₀W₀@r²SCAN quasiparticle energies with their ground state, 2 runs (10 atoms): 40 s (16 k-points, 981 bands, 100 eV screening cutoff) and 66 s (1 k-point, 3,861 bands, 260 eV screening cutoff) on 16 vCPUs (AMD EPYC).", "Our DFT code, G₀W₀@r²SCAN quasiparticle energies with their ground state (10 atoms, 32 k-points, 981 bands, 100 eV screening cutoff): 41 s on 60 vCPUs (AMD EPYC).", "Our DFT code, r²SCAN+rVV10 single point with band energies, 2 runs (10 atoms, 60 k-points, bands at 4 k-points): 18 s each on 4 vCPUs (Intel Xeon).", "Our DFT code, r²SCAN single point, 2 runs (10 atoms): 11 s (24 k-points) and 30 s (100 k-points) on 4 vCPUs (AMD EPYC).", "Our DFT code, r²SCAN single point with band energies, 2 runs (10 atoms, 60 k-points): 12 s (bands at 59 k-points) and 18 s (bands at 118 k-points) on 16 vCPUs (AMD EPYC).", "Our DFT code, r²SCAN single point with band energies, 5 runs (10 atoms): from 11 s (48 k-points, bands at 9 k-points) to 30 s (60 k-points, bands at 30 k-points) on 4 vCPUs, summing to 1.7 min.", "Our DFT code, r²SCAN+SOC single point with band energies, 2 runs (10 atoms, 48 k-points): 41 s (bands at 9 k-points) and 49 s (with a search for the band edges over many further k-points) on 16 vCPUs (Intel Xeon)."]}}